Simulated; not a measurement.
{"formula": "MgInGaSe4", "space_group": "I-4", "property": "refractive index and optical absorption", "method": {"name": "r²SCAN+rVV10 by independent particles, moved to HSE06's gap, without excitons, local fields, phonons or spin–orbit coupling", "program": "dft", "known_error": "In our tests on 54 crystals with direct gaps over 1.2 eV, it missed the refractive index measured below the gap by 3% on average, while Abbe numbers were about a quarter too high, and absorption near the edge was often only half the measured."}, "notes": ["The onsets share the error of HSE06's gap. In our tests on 150 semiconductors to which it gave 1 to 4 eV, HSE06 missed the measured gap by 0.3 eV on average, and was up to about 1 eV too narrow in ionic ones.", "The remaining notes are on the crystal's structure and ground state.", "The gap in r²SCAN+rVV10 is typically 20 to 30% too narrow, by our tests."], "caution": "Some of these results are doubtful; see the notes after them.", "structure": {"cell": {"a": 5.708, "c": 11.333}, "sites": [["Mg", "2a", 0, 0, 0], ["In", "2c", 0, 0.5, 0.25], ["Ga", "2b", 0, 0, 0.5], ["Se", "8g", 0.2142, 0.2604, 0.629]], "relaxed_in": "r²SCAN+rVV10", "starting_structure": "a calculated one, made by putting other elements into a structure from the Materials Project or the Crystallography Open Database and relaxing it with the learned potential PET-OMat"}, "values": {"refractive_index_at_long_wavelengths": 2.48, "electronic_permittivity": 6.15, "refractive_index_at_589_nm": 2.68, "refractive_index_at_589_nm_by_polarisation": {"across c": 2.69, "along c": 2.67}, "birefringence_at_long_wavelengths": 0.012, "birefringence_at_589_nm": 0.017, "abbe_number": null, "onset_of_direct_absorption_at_1_per_μm_eV": 2.54, "onset_above_band_gap_eV": 0.02, "onset_of_direct_absorption_at_10_per_μm_eV": 3.37, "direct_absorption_at_589_nm_per_μm": 0, "efficiency_of_an_ideal_solar_cell_0.5_μm_thick_by_direct_absorption_percent": 11.5}, "ground_state": {"method": "r²SCAN+rVV10", "program": "dft", "energy_above_hull_meV_per_atom": 6, "magnetic_order": "none"}, "notes_on_the_results": {"notes": ["Every transition is moved up by 0.45 eV, which makes the least direct gap 2.52 eV, as in HSE06. That is also its band gap.", "The transition across r²SCAN+rVV10's least direct gap, at Γ, is allowed: its Kane energy 2|p|²/m is 10.42 eV, as a mean over polarisations (11 across c and 10 along c). That is summed over the 3 transitions within about 0.03 eV of the lowest.", "The polarisations' onsets lie close together: their spread, from where one reaches 1 per μm to where all do, is 0.02 eV.", "Up to 10 eV, the mean ε₂, smoothed by 0.1 eV, has peaks of 6.8 at 3.9 eV and 9.8 at 6.1 eV.", "The mean index rises by 0.2682 from 656 to 486 nm, for an Abbe number of 6.3, which doesn't count, since the crystal absorbs at or near those wavelengths.", "Sunlight (AM1.5G) offers 6.0 mA/cm² above the band gap of 2.52 eV, of which a film 500 nm thick on a mirror, with no reflection at its front, absorbs 5.6. With only the radiative loss of a perfect absorber with that gap, a film's efficiency would be 11.5%.", "Spin–orbit coupling, which is left out, narrows the least direct gap by 0.14 eV, and may move the onsets by as much."]}, "run_times": {"this_property": ["HSE06 single point (7 atoms, 4×4×4 k-mesh): 15 s on 16 vCPUs (AMD EPYC).", "r²SCAN+rVV10 single point with independent-particle optics, 2 runs (7 atoms, 5×5×5 k-mesh): 32 s (1 k-point for the optics, 14 empty bands) and 2.8 min (34 empty bands, k·p interpolation between the k-points) on 4 vCPUs (AMD EPYC).", "Together these used 17 vCPU-minutes."]}}